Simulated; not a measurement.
{"formula": "AgCl", "space_group": "Fm-3m", "property": "the cohesive energy, and the share of it that comes from correlation", "method": {"name": "AFQMC on cohesion, starting from the crystal as relaxed in r²SCAN", "program": "Our DFT code; VASP 6.6.1", "as_run": ["Our DFT code calculated the energy by auxiliary-field quantum Monte Carlo (AFQMC) for the structure that r²SCAN relaxed, in a supercell of 8 atoms at one k-point, with a basis made from PBEsol's orbitals. VASP carried it to the infinite crystal by the random-phase approximation (RPA) on Hartree–Fock orbitals."], "by_quantity": ["cohesive energy: AFQMC"], "in_general": "Auxiliary-field quantum Monte Carlo (AFQMC), without a constraint, in a supercell of up to 168 electrons, carried to the infinite crystal by Hartree–Fock and the random-phase approximation (RPA). It leaves out vibrations and spin–orbit coupling. Our DFT code does the random walk, with harder atomic datasets than a ground state's, at their own cutoff. VASP gives Hartree–Fock and the RPA. Our own scripts choose the supercells, extrapolate in the basis and the k-mesh, and add the parts.", "caveats": ["The error is judged from tests against measurements, the walk's noise and the supercell's shape."]}, "notes": ["Our DFT code calculated the energy by auxiliary-field quantum Monte Carlo (AFQMC) for the structure that r²SCAN relaxed, in a supercell of 8 atoms at one k-point, with a basis made from PBEsol's orbitals. VASP carried it to the infinite crystal by the random-phase approximation (RPA) on Hartree–Fock orbitals.", "The error is judged from tests against measurements, the walk's noise and the supercell's shape. Much of it cancels between two forms of one formula, whose corrections have differed by about 0.02 eV per atom in our runs. The walk had 234 orbitals, and was carried to a complete basis by walking with more for each electron in a cell of 2 atoms."], "caution": "Some of these results are doubtful; see the notes after them.", "structure": {"cell": {"a": 5.545}, "sites": [["Ag", "4a", 0, 0, 0], ["Cl", "4b", 0.5, 0.5, 0.5]], "relaxed_in": "r²SCAN", "starting_structure": "a measured one from the Crystallography Open Database"}, "values": {"cohesive_energy_by_AFQMC_in_eV_per_atom": 2.79, "correction_by_AFQMC_to_the_cohesive_energy_in_eV_per_atom": 0.06, "share_of_the_cohesive_energy_that_comes_from_correlation_in_%": 39}, "notes_on_the_results": {"notes": ["Cohesive energy by AFQMC: 2.79 ± 0.06 eV per atom, from free atoms that are calculated in the same way, without zero-point motion.", "r²SCAN itself gives 2.73 eV per atom, so the correction by AFQMC is 0.06 ± 0.06.", "That correction is under twice its error, so it doesn't quite settle whether the two methods disagree.", "On the same structure, Hartree–Fock gives 1.71 eV per atom, and with the RPA's correlation on its orbitals it gives 2.49. The walk adds 0.30 to that, since the RPA overstates the free atoms' correlation more than the crystal's. So correlation gives 39 ± 1% of the cohesive energy."], "on_the_method": {"uncertainty_of_the_calculation": {"cohesive energy": "0.06 eV per atom"}}}, "run_times": {"this_calculation": ["Our DFT code, PBEsol ground state (2 atoms, 80 k-points): 3 s on 4 vCPUs (Intel Xeon).", "Our DFT code, free-projection AFQMC energy with its PBEsol orbitals (8 atoms, 1 k-point, 72 correlated electrons, 234 orbitals, statistical error of 0.8 meV per atom): 11 min on 32 vCPUs (Intel Xeon).", "Our DFT code, free-projection AFQMC energy with its PBEsol orbitals, 3 runs (2 atoms, 1 k-point, 18 correlated electrons): from 63 s (59 orbitals, statistical error of 1.9 meV per atom) to 4.3 min (207 orbitals, statistical error of 1.8 meV per atom) on 16 vCPUs (Intel Xeon), summing to 8.3 min."]}}